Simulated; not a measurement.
{"formula": "CuFe2O4", "space_group": "P4_122", "property": "Bader charges", "method": {"name": "r²SCAN+U (U = 3 eV on Cu and 2.5 eV on Fe), with Bader's analysis of the density", "program": "our DFT code", "known_error": "In our tests on over 100 crystals, our DFT code's and VASP's mean charges of an element differed by 0.01 e in the median, and by about 0.3 e at most, in perchlorates, where our DFT code's match a calculation with all the electrons."}, "notes": ["Sites are numbered by element in the order of the structure's list, and are given only where an element's atoms differ by 0.05 e or more.", "A Bader charge is not an oxidation state: in a salt it's usually smaller, and in an alloy it also counts how the atoms share the space.", "Our own script averages the atoms' charges, and gives any maximum of the density on a bond between two like atoms of a non-metal or metalloid to those atoms.", "The remaining notes are on the crystal's structure and ground state.", "In our tests on ten oxides and oxychlorides of divalent Cu, the gap in r²SCAN with a U missed measured ones by 0.4 eV on average, and was from 1.0 too narrow to 0.4 too wide.", "r²SCAN+U can choose the wrong magnetic order, or give one to a crystal that really has none.", "Where Cu is beyond divalent, the gap and the moments can be false: r²SCAN with a U gave both to LaCuO₃, whose films are paramagnetic metals (Wang et al., arXiv:2504.07369, 2025)."], "values": {"mean_charges_e": {"Cu": 1.23, "Fe": 1.87, "O": -1.24}, "charges_of_unlike_sites_e": {"Fe1": 1.92, "Fe2": 1.83}, "mean_basin_volumes_Å3": {"Cu": 8.7, "Fe": 8.5, "O": 12.1}}, "structure": {"cell": {"a": 5.813, "c": 8.764}, "sites": [["Cu", "4a", 0, 0.247, 0], ["Fe", "4b", 0.5, 0.2427, 0], ["Fe", "4c", 0.2514, 0.2514, 0.375], ["O", "8d", 0.0179, 0.2524, 0.7397], ["O", "8d", 0.2531, 0.4871, 0.9904]], "relaxed_in": "r²SCAN+U (U = 3 eV on Cu and 2.5 eV on Fe)", "starting_structure": "a calculated one from the Open Quantum Materials Database"}, "ground_state": {"method": "r²SCAN+U", "program": "our DFT code", "energy_above_hull_meV_per_atom": 32, "magnetic_order": "ferrimagnetic"}, "run_times": {"this_property": ["Our DFT code, r²SCAN+U single point with Bader charges (28 atoms, 150 k-points, spin-polarised): 1.9 min on 16 vCPUs (Intel Xeon)."]}}